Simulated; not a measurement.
{"formula": "AgNi2Se3", "space_group": "P-3m1", "property": "band gap", "method": {"name": "HSE06, without phonons or spin–orbit coupling", "program": "dft", "known_error": "In our tests HSE06 closed several narrow gaps, of up to 0.3 eV, and an optical one of 0.75 eV. A zero can also be false where the real crystal has a lower symmetry."}, "notes": ["The calculation keeps the crystal's symmetry, so it could miss a gap that needs orbitals or charges to order, or atoms to pair.", "The remaining notes are on the crystal's structure and ground state.", "r²SCAN puts Cu's and Ag's filled d levels too high, so such a compound's gap is typically 0.6 to 1.1 eV too narrow, and can close."], "values": {"band_gap_eV": 0.0}, "structure": {"cell": {"a": 7.013, "c": 5.178}, "sites": [["Ag", "2d", "1/3", "2/3", 0.3479], ["Ni", "1a", 0, 0, 0], ["Ni", "3e", 0.5, 0, 0], ["Se", "6i", 0.1739, 0.8261, 0.7733]], "relaxed_in": "r²SCAN", "starting_structure": "a calculated one from the Alexandria database"}, "ground_state": {"method": "r²SCAN", "program": "dft", "energy_above_hull_meV_per_atom": 27, "band_gap_eV": 0.0, "magnetic_order": "none"}, "notes_on_the_results": {"notes": ["The valence and conduction bands overlap, by at least 0.12 eV."]}, "run_times": {"this_property": ["HSE06 single point with band energies (12 atoms, 72 k-points, bands at 5 k-points): 34 s on 16 vCPUs (AMD EPYC).", "HSE06 single point (12 atoms, 72 k-points): 20 s on 16 vCPUs (AMD EPYC).", "Together these used 14 vCPU-minutes."]}}